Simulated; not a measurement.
{"formula": "Ag(AsF6)F", "space_group": "Imma", "property": "altermagnetism and spin splitting", "method": {"name": "r²SCAN", "program": "dft", "known_error": "Its classing of a given order agreed with a second analysis for all 137 antiferromagnets in our tests, and r²SCAN overstated the largest splitting by 40% in the one metal that we set against photoemission (Yang et al., arXiv:2405.12575)."}, "notes": ["These values belong to the calculated collinear order, which may well not be the real one, and another order would have others.", "The remaining notes are on the crystal's structure and ground state.", "r²SCAN can choose the wrong magnetic order, or give one to a crystal that really has none."], "caution": "Some of these results are doubtful; see the notes after them.", "structure": {"cell": {"a": 7.554, "b": 11.202, "c": 6.528}, "sites": [["Ag", "4c", 0.25, 0.25, 0.25], ["As", "4a", 0, 0, 0], ["F", "4e", 0, 0.25, 0.3576], ["F", "8h", 0, 0.0011, 0.262], ["F", "16j", 0.1646, 0.1112, 0.9983]], "relaxed_in": "r²SCAN", "starting_structure": "a guess, made by putting other elements into another crystal's structure, and relaxing or resizing it with learned potentials"}, "values": {"is_altermagnet": true, "largest_spin_moment_within_a_sphere_μB": 0.47, "wave_type": "d", "mean_splitting_in_the_top_1_eV_of_filled_states_eV": 0.014, "mean_splitting_in_the_bottom_1_eV_of_empty_states_eV": 0.012, "largest_splitting_in_those_filled_states_eV": 0.126, "is_clearly_below_other_sorts_of_order": false, "best_other_order_less_best_altermagnet_meV_per_magnetic_atom": 0.0}, "ground_state": {"method": "r²SCAN", "program": "dft", "energy_above_hull_meV_per_atom": 0, "magnetic_order": "antiferromagnetic"}, "notes_on_the_results": {"notes": ["In the calculated order, spins are opposed in all of the Ag–Ag pairs at 3.78 Å. The real crystal's pattern can be another.", "It is an altermagnet, of d-wave type. No translation or inversion takes one spin's atoms to the other's, but a twofold rotation does. So the two spins' bands are split, with a sign that changes across two surfaces through Γ. Of the orders that were searched, the best that isn't an altermagnet lies within 0.5 meV per Ag of it, which is too close to rank. That compares the best order of each sort on the structure and k-points of the search's rougher runs, and so leaves out what each gains by relaxing. The two oppose about the same shares of the near pairs of spins, so a list of orders by those shares may show them as one. An order that alternates from cell to cell is no altermagnet. For each of the 4 distinct ways to double the cell, the one that is most like this order was also run, with no atom moved from this order's own relaxed structure. The lowest of those, which alternates across the (011) planes, lies within 0.5 meV per Ag of it, which is too close to rank. The energy that is given for the best other order counts the lowest of the doubled cells too.", "The splittings leave out spin–orbit coupling, and are between each band and the same band of the other spin at its k-point. A mean splitting is over a mesh of 251 k-points that is skewed to keep off the planes where symmetry allows no splitting. The largest splitting found in the top 1 eV of the filled states is 0.13 eV, between −0.60 and −0.47 eV from the valence top, at the zone-boundary point k = (0.5, 0, 0.5). Bands are paired in order of energy, which understates a splitting where they cross. Here k is in the reciprocal axes of the conventional cell.", "The remaining notes are on the crystal's structure and ground state.", "Without a U, the gap in r²SCAN of a compound with moments on an open d shell can be several times too narrow."]}, "run_times": {"this_property": ["r²SCAN single point with band energies (18 atoms, 144 k-points, bands at 125 k-points, spin-polarised): 28 s on 16 vCPUs (AMD EPYC).", "r²SCAN single point, 5 runs (spin-polarised): from 13 s (18 atoms, 128 k-points) to 36 s (36 atoms, 64 k-points) on 16 vCPUs (AMD EPYC), summing to 2.2 min.", "Together these used 42 vCPU-minutes."]}}